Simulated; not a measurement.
{"formula": "C3H5CdNO2S", "space_group": "P2_12_12_1", "property": "relaxed structure and formation energy", "method": {"name": "r²SCAN+rVV10", "program": "dft", "known_error": "On molecular and organic crystals with hydrogen in our tests, none with a Hubbard U, it put 14 formation energies 0.1 eV per atom below their measured enthalpies, and made volumes 5% too small, on average. Its competing phases and elements may have used any of our builds. Put on one zero, their energies agreed within 0.13 meV per atom in nine of ten, but about one magnetic run in fifty ended in another state."}, "notes": ["The hull is built from a list of measured and predicted phases of these elements, in the same method. Most of those were relaxed by a learned potential and then loosely by DFT, which in a few left the potential's cell as it was.", "The formation energy leaves out zero-point energy, which matters with so much hydrogen, and in our tests those of compounds rich in N–H bonds lay 0.06 to 0.19 eV per atom below their measured enthalpies.", "An organic compound can lie far above the hull and still keep, since its bonds change only over high barriers.", "The groups are judged by their atoms' distances, and leave out bonds to metals.", "A label such as H1 counts that element's sites, in the structure's order.", "The formation energy is relative to N₂ molecules, H₂ molecules, hcp Cd, graphite, O₂ molecules and orthorhombic S₈.", "Our list of phases has no other structure of this formula, so none was compared.", "The gap in r²SCAN+rVV10 is typically 20 to 30% too narrow, by our tests."], "values": {"formation_energy_eV_per_atom": -0.528, "energy_above_hull_meV_per_atom": 152, "cohesive_energy_eV_per_atom": 4.35, "band_gap_eV": 3.73, "gap_is_direct": false, "least_direct_gap_eV": 4.09, "density_g_per_cm3": 3.07, "volume_Å3_per_atom": 9.64, "magnetic_order": "none", "covalent_groups_of_non_metals_per_formula_unit": {"C3H5NO2S": 1}, "dimensions_of_bonding": 3, "is_polar": false, "nearest_neighbours_Å": {"N–H": 1.02, "H–C": 1.09, "C–O": 1.25, "C–S": 1.83, "Cd–O": 2.25}, "neighbours": {"N": "2 H at 1.02 Å (105° apart), 1 C at 1.46 Å and 1 Cd at 2.32 Å (C–N–Cd 107°)", "H1, H3 and H4": "1 C at 1.09 to 1.10 Å", "H2": "1 N at 1.02 Å, facing 1 S at 2.84 Å (N–H···S 123°)", "H5": "1 N at 1.02 Å, facing 1 O at 2.12 Å (N–H···O 149°)", "Cd": "2 O at 2.25 and 2.46 Å, 1 N at 2.32 Å and 3 S (1 at 2.62, 1 at 2.71 and 1 at 2.90 Å) [CdO₂NS₃ octahedron, uneven bonds, angles 69 to 110°]", "C1": "2 O at 1.25 and 1.27 Å (126° apart) and 1 C at 1.53 Å", "C2": "1 H at 1.10 Å, 1 N at 1.46 Å and 2 C at 1.52 and 1.53 Å", "C3": "2 H at 1.09 Å (109° apart), 1 C at 1.52 Å and 1 S at 1.83 Å (C–C–S 113°)", "O1 and O2": "1 C at 1.25 to 1.27 Å and 1 Cd at 2.25 to 2.46 Å (C–O–Cd 110 to 129°)", "S": "1 C at 1.83 Å and 3 Cd (1 at 2.62, 1 at 2.71 and 1 at 2.90 Å)"}, "shortest_distances_of_other_pairs_Å": {"Cd–C": 3.08, "Cd–Cd": 3.68}, "lowest_mixture_of_other_formulas": [{"formula": "(NH4)2CO3·H2O", "space_group": "Pnma", "share_of_atoms": 0.654, "formation_energy_eV_per_atom": -0.855, "structure_is_from": "OQMD"}, {"formula": "C", "share_of_atoms": 0.192}, {"formula": "CdS", "space_group": "P6_3mc", "share_of_atoms": 0.154, "formation_energy_eV_per_atom": -0.786, "structure_is_from": "the Materials Project"}], "energy_above_that_mixture_meV_per_atom": 152}, "measured": ["Measured at 150 K: a = 5.631 Å, b = 9.483 Å and c = 9.542 Å (Inorganic Chemistry, 2008; COD 4306177). The relaxed volume is 1.6% smaller. In the measured cell, the relaxed fractional coordinates put every atom but H within 0.06 Å of its measured place, and every H within 0.22 Å. A measured place of H is often rough, above all where it was found with X-rays, which hardly see H and put it too near the atom that it is bonded to.", "Measured: volume 9.80 Å³/atom (150 K, diffraction)."], "structure": {"cell": {"a": 5.583, "b": 9.466, "c": 9.488}, "sites": [["N", "4a", 0.0506, 0.007, 0.4244], ["H", "4a", 0.0048, 0.3983, 0.4532], ["H", "4a", 0.0158, 0.4659, 0.1667], ["H", "4a", 0.0678, 0.4905, 0.6116], ["H", "4a", 0.1466, 0.6979, 0.0739], ["H", "4a", 0.1955, 0.065, 0.3944], ["Cd", "4a", 0.1472, 0.8374, 0.5919], ["C", "4a", 0.0476, 0.6429, 0.8623], ["C", "4a", 0.1251, 0.6011, 0.0115], ["C", "4a", 0.1302, 0.4696, 0.5048], ["O", "4a", 0.1128, 0.0737, 0.6987], ["O", "4a", 0.1647, 0.745, 0.8099], ["S", "4a", 0.1305, 0.6351, 0.4042]], "relaxed_in": "r²SCAN+rVV10", "before_relaxation": {"source": "a measured one from the Crystallography Open Database", "space_group": "P2_12_12_1", "cell": {"a": 5.631, "b": 9.483, "c": 9.542}, "sites": [["N", "4a", 0.0484, 0.0055, 0.4273], ["H", "4a", 0.014, 0.405, 0.459], ["H", "4a", 0.027, 0.452, 0.15], ["H", "4a", 0.064, 0.477, 0.5979], ["H", "4a", 0.146, 0.685, 0.067], ["H", "4a", 0.183, 0.066, 0.399], ["Cd", "4a", 0.148, 0.8355, 0.5914], ["C", "4a", 0.0479, 0.6392, 0.8589], ["C", "4a", 0.1248, 0.601, 0.0069], ["C", "4a", 0.1321, 0.469, 0.5028], ["O", "4a", 0.1103, 0.0687, 0.7005], ["O", "4a", 0.162, 0.7416, 0.8057], ["S", "4a", 0.1269, 0.6354, 0.4055]]}}, "notes_on_the_results": {"notes": ["DFT reaches this structure both by itself and after a learned potential has taken the relaxation's first steps. No distortion of lower symmetry was looked for, except any that an order of spins or orbitals brings, so the crystal may be unstable against one.", "Through its 1 N, 2 O and 3 S, Cd shares edges with 2 Cd, and corners with 2 Cd (Cd–S–Cd 169°). That count leaves out C.", "The relaxed crystal is itself among the listed phases, and the Materials Project or the COD lists a sample in its space group.", "No moments survive from a start with parallel spins.", "The band gap is indirect, from a point near k = (0.49, 0, 0) to Γ. The least direct gap lies at Γ. Here k is in the reciprocal axes of the conventional cell."]}, "run_times": {"relaxation_and_ground_state": ["The learned potential PET-MAD, first guess at the structure, which DFT may not use (52 atoms): 26 s on 4 vCPUs (AMD EPYC).", "r²SCAN+rVV10 single point, 3 runs (52 atoms): from 15 s (16 k-points, spin-polarised) to 18 s (72 k-points) on 16 vCPUs (AMD EPYC), summing to 49 s.", "r²SCAN+rVV10 relaxation, 2 runs (52 atoms): 22 s (12 k-points, 9 steps) and 30 s (16 k-points, 10 steps) on 16 vCPUs (AMD EPYC).", "r²SCAN+rVV10 single point with band energies, 3 runs (52 atoms, 24 k-points): from 14 s (bands at 8 k-points) to 39 s (bands at 58 k-points) on 16 vCPUs (AMD EPYC), summing to 67 s.", "Together these used 47 vCPU-minutes."]}}